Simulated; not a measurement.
{"material": "Y₅Ge₃ on α-Ga₂O₃(0001)", "family": "contacts to zinc oxide and gallium oxide", "design": {"semiconductor": "alpha-Ga2O3", "face": "(0001)", "contact": "Y5Ge3"}, "name": "Y₅Ge₃ on α-Ga₂O₃(0001)", "semiconductor": "alpha-Ga2O3", "semiconductor_face": "(0001)", "contact": "Y5Ge3", "contact_structure": "Mn₅Si₃ type", "contact_space_group": "P6_3/mcm", "spin": "none, so any magnetic order is left out", "terminating_element": null, "segregated_element": null, "method": "Periodic cells of alternating semiconductor and contact, each with two interfaces and its own orientation of the contact, which takes the strain. The learned potential PET-MAD chose each cell's endings and arrangement. Our DFT code then relaxed all but the semiconductor's middle in r²SCAN (PAW, 480 eV). A barrier joins r²SCAN's Fermi level to the bulk's HSE06 band edges through the electrostatic potential in that middle, with spin–orbit coupling in the valence edge. It and the interface energy are means of the cell's two interfaces. The interface energy is against the bulk semiconductor and the strained contact, whose strain energy is the learned potential's, at the chemical potentials given, which are in the middle of any range that is left free, and against the pure element for any added atoms. That with no reservoir has each cell at the potentials that favour it least, of those that the two crystals allow. A relaxation has settled once its forces are under 0.12 eV/Å and the next step promises under 0.03 eV, or once they are under 0.35 eV/Å and two steps have gained under 0.03 eV.", "check_against_measurements": {"summary": "This method failed its comparison with measurements on such contacts. Against published electron barriers of 28 contacts on ZnO and β-Ga₂O₃, it was 0.57 eV off (root mean square), and 0.28 eV too low on average. The difference between two contacts was 0.75 eV off, which is worse than the 0.25 eV of predicting none, as it makes barriers vary with the metal far more than measured ones do. Compounds and interface energies are unchecked. That comparison came before the search was made to favour stoichiometric faces, and a rerun of most of its cases was still worse than predicting none. The calculated gaps of ZnO and β-Ga₂O₃ are only 2.50 and 4.19 eV, against a measured 3.35 (as quoted in Allen's thesis, University of Canterbury, 2008) and 4.88 (as quoted by Mock et al., Physical Review B 96, 245205, 2017), so hole barriers are probably too low. So these values are this method's, and aren't known to be a real contact's.", "properties": {}}, "notes": ["every interface is clean and at 0 K; the search lets the outer 3 to 4 Å of each crystal mix, which for a reactive metal can take up most or all of the contact, as that may be only 11 Å thick", "the search is short and can miss the lowest arrangement, and the barriers have no image lowering or band bending", "the k-mesh is shifted to leave out the zone's centre, so states at a band's very edge aren't sampled; a negative barrier means that the Fermi level lies in the band, and its size is rough", "VASP supplied the band edges' small steps from the k-mesh to the true extrema, and the spin–orbit shift", "in choosing the cells, any more or less O than a stoichiometric face has was priced at whichever end of the semiconductor's range of chemical potentials favours it least"], "caution": "Some of these results are doubtful; see the notes after them.", "electron_barrier_eV": 0.05, "hole_barrier_eV": 4.58, "hse06_band_gap_eV": 4.62, "interface_energy_J_per_m2": -4.02, "interface_energy_with_no_reservoir_J_per_m2": -1.67, "values_are": "means over the cells", "cells_without_a_result": 0, "barrier_standard_error_eV": 0.36, "barrier_standard_error_is": "from the difference between a cell's two interfaces", "chemical_potentials_against_the_elements_eV": {"Ga": -2.59, "O": -1.72, "Y": -0.76, "Ge": -1.27}, "cells": [{"contact_face": "(0001)", "contact_strains_percent": [1.6, 1.6], "area_angstrom2": 64.5, "formula": "Ga61Ge10O101Y20", "electron_barrier_eV": 0.05, "hole_barrier_eV": 4.58, "interface_energy_J_per_m2": -4.02, "rough_electron_barriers_at_the_semiconductors_upper_and_lower_faces_from_the_field_in_its_middle_eV": [-0.31, 0.4], "k_mesh": [4, 4, 1], "largest_force_eV_per_angstrom": 0.114, "relaxation_settled": true, "thickest_mixed_layer_angstrom": 4.1, "contact_atoms": 30, "contact_atoms_over_3.6_angstrom_from_the_semiconductors": 8, "structure_from_the_learned_potential": {"lattice_angstrom": [[0.0, 8.633, 0.0], [-7.476, -4.317, 0.0], [-2.912, 1.525, 36.939]], "species": ["Y", "Y", "Ge", "Ge", "Ge", "O", "O", "Y", "Y", "O", "Y", "Y", "Y", "O", "O", "O", "O", "O", "O", "O", "O", "Ga", "Ga", "Ga", "Ga", "Ga", "Ga", "O", "O", "O", "O", "O", "O", "O", "O", "O", "Ga", "Ga", "Ga", "Ga", "Ga", "Ga", "O", "O", "O", "O", "O", "O", "O", "O", "O", "Ga", "Ga", "Ga", "Ga", "Ga", "Ga", "O", "O", "O", "O", "O", "O", "O", "O", "O", "Ga", "Ga", "Ga", "Ga", "Ga", "Ga", "O", "O", "O", "O", "O", "O", "O", "O", "O", "Ga", "Ga", "Ga", "Ga", "Ga", "Ga", "O", "O", "O", "O", "O", "O", "O", "O", "O", "Ga", "Ga", "Ga", "Ga", "Ga", "Ga", "O", "O", "O", "O", "O", "O", "O", "O", "O", "Ga", "Ga", "Ga", "Ga", "Ga", "Ga", "O", "O", "O", "O", "O", "O", "O", "O", "O", "Ga", "Ga", "Ga", "Ga", "Ga", "Ga", "O", "O", "O", "O", "O", "O", "O", "O", "O", "Ga", "Ga", "Ga", "Ga", "Ga", "Ga", "O", "O", "O", "O", "O", "O", "O", "Ga", "O", "Ga", "O", "Ga", "Ga", "Y", "O", "Y", "O", "O", "O", "Ga", "O", "O", "Ga", "Y", "Y", "O", "Y", "O", "Ge", "Y", "Ga", "O", "Y", "Y", "Ge", "Ge", "Ge", "Y", "Y", "Y", "Y", "Y", "Ge", "Ge", "Ge"], "cartesian_positions_angstrom": [[-7.538, -4.425, -15.908], [-2.225, 3.907, -15.907], [-2.559, 6.82, -14.852], [-4.881, 3.386, -14.942], [-0.157, 2.408, -14.7], [-0.925, 7.628, -14.137], [-1.882, 5.202, -14.161], [-7.042, 1.282, -13.937], [-2.913, 0.874, -13.424], [-5.0, 0.514, -13.487], [-5.69, -1.322, -12.608], [-3.046, 4.448, -12.324], [-7.235, 4.173, -12.304], [-6.832, 2.17, -12.005], [-2.666, 2.348, -11.824], [-1.885, -0.132, -11.534], [-4.055, -2.084, -11.477], [-7.02, -0.337, -11.252], [-4.894, 3.916, -11.158], [-6.731, -2.784, -11.082], [-1.765, 5.585, -11.117], [-0.025, 5.606, -10.48], [-2.402, 1.284, -10.342], [-2.53, 7.041, -10.202], [-5.058, 5.59, -10.179], [-7.379, -1.458, -9.775], [-4.966, 2.897, -9.603], [-3.327, -0.013, -9.298], [-5.903, 1.376, -9.18], [-0.723, 7.067, -9.18], [-0.998, 1.445, -9.04], [-3.204, 2.71, -9.025], [-3.498, 5.692, -8.982], [-5.714, -1.607, -8.919], [-0.722, 4.372, -8.906], [-5.789, 4.386, -8.792], [-4.914, -0.036, -8.194], [-2.476, 4.35, -8.138], [-0.092, 8.548, -8.148], [-0.012, 5.71, -7.585], [-2.465, 1.509, -7.495], [-5.0, -2.892, -7.439], [-4.224, 1.319, -6.846], [-1.552, -0.006, -6.822], [-6.457, 0.0, -6.767], [-1.737, 5.64, -6.759], [-6.747, 2.951, -6.768], [-4.204, -1.304, -6.747], [-3.999, 4.282, -6.721], [-1.718, 3.034, -6.73], [-6.765, -3.01, -6.709], [0.016, 2.9, -5.886], [-2.48, -1.444, -5.897], [-5.009, 2.854, -5.893], [-4.982, -0.014, -5.316], [-7.47, -4.298, -5.289], [-2.502, 4.311, -5.285], [-3.242, -0.116, -4.526], [-0.772, 1.572, -4.501], [-3.476, 2.858, -4.511], [-5.737, 4.185, -4.507], [-3.252, 5.886, -4.502], [-5.958, -1.445, -4.504], [-0.751, 4.196, -4.507], [-5.738, 1.559, -4.52], [-0.975, 7.203, -4.518], [-2.492, 1.439, -3.657], [-4.984, -2.878, -3.657], [0.0, 5.755, -3.657], [0.0, 2.878, -3.064], [-2.492, -1.439, -3.064], [-4.984, 2.878, -3.064], [-6.72, 0.128, -2.24], [-1.736, 2.75, -2.24], [-6.498, -2.878, -2.24], [-1.736, 0.128, -2.24], [-4.228, -1.567, -2.24], [-1.513, 5.755, -2.24], [-4.228, 4.445, -2.24], [-6.72, 2.75, -2.24], [-4.005, 1.439, -2.24], [-4.984, 0.0, -1.417], [-7.476, -4.316, -1.417], [-2.492, 4.316, -1.417], [-2.492, 1.439, -0.823], [-4.984, 5.755, -0.823], [-7.476, 1.439, -0.823], [-0.757, 1.311, 0.0], [-5.741, -1.311, 0.0], [-0.979, 4.316, 0.0], [-3.249, 5.627, 0.0], [-0.757, 7.322, 0.0], [-3.471, 0.0, 0.0], [-5.741, 1.311, 0.0], [-3.249, 3.006, 0.0], [-5.963, 4.316, 0.0], [0.0, 2.878, 0.823], [-2.492, -1.439, 0.823], [-4.984, 2.878, 0.823], [-4.984, 0.0, 1.417], [-7.476, -4.316, 1.417], [-2.492, 4.316, 1.417], [-4.228, 1.567, 2.24], [-6.72, -0.128, 2.24], [-4.005, -1.439, 2.24], [-6.72, -2.75, 2.24], [-1.736, -0.128, 2.24], [-6.498, 2.878, 2.24], [-1.736, 5.884, 2.24], [-4.228, 4.188, 2.24], [-1.513, 2.878, 2.24], [-2.492, 1.439, 3.064], [-4.984, -2.878, 3.064], [0.0, 5.755, 3.064], [0.0, 2.878, 3.657], [-2.492, -1.439, 3.657], [-4.984, 2.878, 3.657], [-5.736, -1.558, 4.562], [-3.238, 0.1, 4.526], [-5.993, 1.468, 4.484], [-0.773, 7.08, 4.534], [-5.712, 4.468, 4.528], [-0.945, 1.423, 4.554], [-3.259, 2.705, 4.471], [-0.76, 4.44, 4.54], [-3.445, 5.764, 4.542], [-4.993, 0.059, 5.243], [-7.435, -4.332, 5.3], [-2.53, 4.263, 5.26], [-2.504, 1.345, 5.914], [-4.912, -2.865, 5.952], [-0.019, 5.823, 5.886], [-1.783, 2.969, 6.649], [-6.437, 0.034, 6.703], [-4.225, 1.301, 6.722], [-6.661, 3.025, 6.747], [-4.006, 4.297, 6.758], [-6.678, -2.931, 6.871], [-1.616, 5.633, 6.923], [-1.515, 0.016, 6.922], [-4.148, -1.403, 6.932], [-0.047, 2.974, 7.205], [-4.975, 2.88, 7.798], [-2.419, 7.164, 7.957], [-4.855, -0.051, 8.03], [-7.401, 4.326, 8.107], [-2.515, 4.296, 8.082], [-0.617, 3.82, 8.851], [-3.368, 2.874, 8.892], [-5.659, 1.342, 8.973], [-0.77, 7.187, 9.103], [-3.007, 5.746, 9.155], [-5.83, 4.112, 9.138], [-3.341, -0.115, 9.189], [-0.03, 5.521, 9.276], [-0.735, 1.181, 9.514], [-2.547, 1.476, 9.662], [-5.63, -1.462, 9.808], [-4.339, 5.693, 10.435], [-7.334, -1.761, 10.418], [-6.919, 3.568, 11.052], [-7.11, 1.275, 11.078], [-4.963, 0.423, 11.219], [-3.181, 1.713, 11.443], [-1.078, 3.301, 11.551], [-4.106, -1.602, 11.93], [-3.902, 3.647, 12.001], [-6.9, -3.063, 12.021], [-5.516, 2.786, 12.591], [-2.405, 7.151, 12.951], [-0.482, 4.841, 12.966], [-1.461, 1.621, 12.956], [-5.743, 0.179, 13.256], [-5.57, -2.01, 13.611], [-0.209, 2.909, 14.124], [-3.328, 4.708, 14.212], [-5.479, 1.966, 14.676], [-3.008, 0.126, 14.859], [-0.033, 5.521, 15.195], [-1.789, 6.404, 16.212], [-0.197, 3.443, 16.147], [-0.422, 0.303, 16.085], [-4.728, -0.737, 16.494], [-3.062, 3.799, 16.534], [-2.771, 1.178, 17.584], [-5.412, 5.178, 17.396], [-2.218, 4.416, 19.382], [-5.848, 0.052, 19.169], [-0.325, 7.7, 19.432], [-3.205, -1.45, 19.205], [-4.909, 2.811, 19.177], [-0.238, 2.018, 19.556]]}, "structure_relaxed_in_r2scan": {"lattice_angstrom": [[0.0, 8.633, 0.0], [-7.476, -4.317, 0.0], [-2.835, 1.419, 36.867]], "species": ["Y", "Y", "Ge", "Ge", "Ge", "O", "O", "Y", "Y", "O", "Y", "Y", "Y", "O", "O", "O", "O", "O", "O", "O", "O", "Ga", "Ga", "Ga", "Ga", "Ga", "Ga", "O", "O", "O", "O", "O", "O", "O", "O", "O", "Ga", "Ga", "Ga", "Ga", "Ga", "Ga", "O", "O", "O", "O", "O", "O", "O", "O", "O", "Ga", "Ga", "Ga", "Ga", "Ga", "Ga", "O", "O", "O", "O", "O", "O", "O", "O", "O", "Ga", "Ga", "Ga", "Ga", "Ga", "Ga", "O", "O", "O", "O", "O", "O", "O", "O", "O", "Ga", "Ga", "Ga", "Ga", "Ga", "Ga", "O", "O", "O", "O", "O", "O", "O", "O", "O", "Ga", "Ga", "Ga", "Ga", "Ga", "Ga", "O", "O", "O", "O", "O", "O", "O", "O", "O", "Ga", "Ga", "Ga", "Ga", "Ga", "Ga", "O", "O", "O", "O", "O", "O", "O", "O", "O", "Ga", "Ga", "Ga", "Ga", "Ga", "Ga", "O", "O", "O", "O", "O", "O", "O", "O", "O", "Ga", "Ga", "Ga", "Ga", "Ga", "Ga", "O", "O", "O", "O", "O", "O", "O", "Ga", "O", "Ga", "O", "Ga", "Ga", "Y", "O", "Y", "O", "O", "O", "Ga", "O", "O", "Ga", "Y", "Y", "O", "Y", "O", "Ge", "Y", "Ga", "O", "Y", "Y", "Ge", "Ge", "Ge", "Y", "Y", "Y", "Y", "Y", "Ge", "Ge", "Ge"], "cartesian_positions_angstrom": [[-7.504, -4.375, -15.872], [-2.253, 4.064, -15.879], [-2.704, 6.869, -14.729], [-4.878, 3.47, -14.849], [-0.206, 2.482, -14.659], [-1.035, 7.793, -14.131], [-1.879, 5.274, -14.093], [-7.031, 1.322, -13.997], [-2.938, 0.932, -13.551], [-5.037, 0.535, -13.491], [-5.608, -1.339, -12.701], [-3.004, 4.396, -12.338], [-7.282, 4.199, -12.346], [-6.869, 2.21, -11.997], [-2.671, 2.285, -11.817], [-1.87, -0.198, -11.432], [-4.053, -2.053, -11.386], [-6.911, -0.343, -11.22], [-4.837, 3.906, -11.116], [-6.733, -2.808, -11.063], [-1.776, 5.507, -11.026], [-0.006, 5.585, -10.529], [-2.39, 1.241, -10.349], [-2.532, 7.018, -10.212], [-5.063, 5.574, -10.184], [-7.351, -1.472, -9.798], [-4.96, 2.89, -9.596], [-3.297, 0.011, -9.187], [-5.9, 1.381, -9.131], [-0.718, 7.025, -9.098], [-0.996, 1.438, -9.011], [-3.208, 2.71, -8.98], [-3.511, 5.686, -8.914], [-5.716, -1.62, -8.872], [-0.702, 4.334, -8.875], [-5.789, 4.374, -8.765], [-4.926, -0.043, -8.19], [-2.456, 4.334, -8.159], [-0.091, 8.547, -8.154], [-0.014, 5.722, -7.622], [-2.477, 1.483, -7.534], [-4.985, -2.9, -7.452], [-4.221, 1.306, -6.793], [-1.539, -0.003, -6.782], [-6.464, 0.014, -6.735], [-1.73, 5.622, -6.728], [-6.752, 2.95, -6.723], [-4.206, -1.31, -6.705], [-4.004, 4.282, -6.676], [-1.732, 3.004, -6.699], [-6.748, -3.01, -6.674], [0.012, 2.902, -5.903], [-2.474, -1.453, -5.906], [-5.011, 2.85, -5.897], [-4.978, -0.012, -5.326], [-7.468, -4.301, -5.304], [-2.503, 4.304, -5.304], [-3.243, -0.123, -4.494], [-0.764, 1.566, -4.471], [-3.478, 2.862, -4.476], [-5.745, 4.181, -4.472], [-3.245, 5.881, -4.474], [-5.96, -1.436, -4.476], [-0.756, 4.191, -4.481], [-5.733, 1.558, -4.488], [-0.978, 7.204, -4.489], [-2.492, 1.439, -3.657], [-4.984, -2.878, -3.657], [0.0, 5.755, -3.657], [0.0, 2.878, -3.064], [-2.492, -1.439, -3.064], [-4.984, 2.878, -3.064], [-6.72, 0.128, -2.24], [-1.736, 2.75, -2.24], [-6.498, -2.878, -2.24], [-1.736, 0.128, -2.24], [-4.228, -1.567, -2.24], [-1.513, 5.755, -2.24], [-4.228, 4.445, -2.24], [-6.72, 2.75, -2.24], [-4.005, 1.439, -2.24], [-4.984, 0.0, -1.417], [-7.476, -4.316, -1.417], [-2.492, 4.316, -1.417], [-2.492, 1.439, -0.823], [-4.984, 5.755, -0.823], [-7.476, 1.439, -0.823], [-0.757, 1.311, 0.0], [-5.741, -1.311, 0.0], [-0.979, 4.316, 0.0], [-3.249, 5.627, 0.0], [-0.757, 7.322, 0.0], [-3.471, 0.0, 0.0], [-5.741, 1.311, 0.0], [-3.249, 3.006, 0.0], [-5.963, 4.316, 0.0], [0.0, 2.878, 0.823], [-2.492, -1.439, 0.823], [-4.984, 2.878, 0.823], [-4.984, 0.0, 1.417], [-7.476, -4.316, 1.417], [-2.492, 4.316, 1.417], [-4.228, 1.567, 2.24], [-6.72, -0.128, 2.24], [-4.005, -1.439, 2.24], [-6.72, -2.75, 2.24], [-1.736, -0.128, 2.24], [-6.498, 2.878, 2.24], [-1.736, 5.884, 2.24], [-4.228, 4.188, 2.24], [-1.513, 2.878, 2.24], [-2.492, 1.439, 3.064], [-4.984, -2.878, 3.064], [0.0, 5.755, 3.064], [0.0, 2.878, 3.657], [-2.492, -1.439, 3.657], [-4.984, 2.878, 3.657], [-5.734, -1.561, 4.523], [-3.249, 0.105, 4.497], [-5.984, 1.446, 4.46], [-0.765, 7.07, 4.486], [-5.735, 4.464, 4.493], [-0.959, 1.416, 4.496], [-3.258, 2.724, 4.445], [-0.767, 4.444, 4.49], [-3.465, 5.76, 4.498], [-4.994, 0.038, 5.3], [-7.462, -4.336, 5.295], [-2.525, 4.285, 5.28], [-2.528, 1.35, 5.913], [-4.932, -2.881, 5.95], [-0.02, 5.804, 5.884], [-1.781, 2.955, 6.606], [-6.47, 0.006, 6.687], [-4.242, 1.273, 6.709], [-6.665, 3.011, 6.699], [-4.02, 4.286, 6.728], [-6.695, -2.938, 6.825], [-1.692, 5.628, 6.8], [-1.495, -0.003, 6.827], [-4.186, -1.382, 6.872], [-0.075, 2.955, 7.252], [-4.977, 2.836, 7.793], [-2.425, 7.176, 7.909], [-4.908, -0.139, 8.124], [-7.393, 4.308, 8.082], [-2.534, 4.301, 8.081], [-0.686, 3.902, 8.794], [-3.367, 2.855, 8.848], [-5.672, 1.34, 8.962], [-0.788, 7.177, 9.021], [-3.042, 5.775, 9.091], [-5.831, 4.067, 9.08], [-3.282, -0.106, 9.086], [-0.038, 5.531, 9.316], [-0.696, 1.26, 9.369], [-2.514, 1.475, 9.64], [-5.624, -1.375, 9.72], [-4.231, 5.742, 10.517], [-7.264, -1.812, 10.45], [-6.839, 3.579, 11.041], [-7.156, 1.333, 11.096], [-4.955, 0.52, 11.28], [-3.102, 1.684, 11.392], [-1.021, 3.288, 11.516], [-4.09, -1.528, 11.897], [-3.814, 3.713, 12.087], [-6.842, -3.044, 11.953], [-5.416, 2.748, 12.471], [-2.39, 7.24, 12.97], [-0.546, 4.833, 12.979], [-1.443, 1.6, 12.976], [-5.798, 0.224, 13.218], [-5.549, -1.934, 13.649], [-0.207, 2.917, 14.123], [-3.385, 4.753, 14.282], [-5.492, 1.975, 14.684], [-3.042, 0.158, 14.846], [-0.06, 5.548, 15.156], [-1.77, 6.442, 16.213], [-0.177, 3.502, 16.172], [-0.395, 0.328, 16.056], [-4.774, -0.707, 16.402], [-3.104, 3.758, 16.551], [-2.736, 1.122, 17.574], [-5.389, 5.233, 17.411], [-2.162, 4.433, 19.351], [-5.777, 0.01, 19.153], [-0.276, 7.685, 19.376], [-3.136, -1.427, 19.332], [-4.822, 2.822, 19.224], [-0.188, 1.979, 19.463]]}}], "notes_on_the_results": {"notes": ["in cell 1 one or more of the contact's atoms have at least four O neighbours, as in their oxide, which the mixed layer's thickness can miss; the barrier is that of this reacted interface", "in cell 1 the two interfaces together hold much more O than the semiconductor's formula gives, as the search could add and remove atoms; a real contact with less O to draw on could have another barrier", "at electron barriers under 0.27 eV the Fermi level is inside r²SCAN's own conduction band, whose electrons may hold the barrier up", "in its cell the two crystals have mixed, so the interface isn't abrupt: the barrier there is that of the mixed layer found, and not of the contact's own crystal and face, and the interface energy includes the heat of that reaction, as far as this thin cell and short search let it go", "the search could add or remove atoms at the chemical potentials given, as if from a reservoir, and the interface energy includes what that gained; had the two crystals been their only source, with pure elements left over, the same cells would give −1.67 J/m², or less if those elements reacted in turn"]}, "run_times": ["structure search with the learned potential PET-MAD (192 atoms): 903 s on 16 vCPUs (AMD EPYC).", "r²SCAN relaxation in our DFT code (192 atoms): 287 s on 16 vCPUs (AMD EPYC).", "r²SCAN single point in our DFT code (192 atoms): 681 s on 16 vCPUs (AMD EPYC)."]}